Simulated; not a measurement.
{"property": "capture of carriers at a defect's level", "host": "β-Si₃N₄", "formula": "Si3N4", "space_group": "P6_3/m", "defect": "B on a site of Si next to C on a site of Si", "symbol": "B_Si–C_Si", "level": "(0/-1)", "method": "Every value is calculated by DFT, and not measured, in our plane-wave PAW DFT code. Each is under its method's name: the screened hybrid HSE06; DD-r²SCAN, which is r²SCAN with a share of 1/ε∞ = 0.248 of unscreened exact exchange; the middle-range hybrid HISS; or plain r²SCAN, whose gap is too narrow. The cell has 168 sites, on r²SCAN's lattice, with one mean-value k-point and smooth cutoffs centred on 480 eV (HSE06 and HISS) and 510 eV (DD-r²SCAN and r²SCAN). Each charge's start came from a search of many sites, shapes and spins in r²SCAN and HSE06, on an earlier build. HSE06 relaxed those starts. To find two states that a downhill path joins, one charge's structure is then given the other charge and relaxed. Each method relaxed both states at those spins, and followed each along the line through the minima, with closed shells kept unpolarised. Lower electronic states were searched for at both minima's structures, and not at the other points. The points take a looser SCF tolerance than the default, which moved a test's energy by under 0.2 meV. Where the carrier leaves its orbital on the defect, the difference of the two curves is extended as a straight line. Levels have Kumagai and Oba's correction (Phys. Rev. B 89, 195205), and count from that method's own band edges. The ions beyond the cell are added, as a second vibration that a point charge displaces, to the relaxation energies, Huang–Rhys factors, light, barriers and cross-sections. Cross-sections follow Alkauskas, Yan and Van de Walle (Phys. Rev. B 90, 075202), on each method's anharmonic curves. All take HSE06's electron–phonon coupling with the bands within 26 meV of the edge, uncorrected for the cell's charge, and a point charge's Sommerfeld factor at HSE06's harmonic mean mass. That analysis is by our own code. There is no spin–orbit coupling, dispersion term, vibrational entropy or narrowing of the gap by vibrations.", "lab_check": {"result": "This kind missed most of the marks that were set before it was compared with measurements. Only its levels passed. The figures are HSE06's, mostly for Si, Ge and GaN, and no gate oxide or silicon nitride was checked.", "levels": "Passed in HSE06 and DD-r²SCAN, and missed in the other two. 55 of 57 were found, and missed by 0.13 eV on average (10% of the gap), and by up to 0.67. DD-r²SCAN's missed by 0.13, HISS's by 0.18 and r²SCAN's by 0.28. Differences within a host missed by 0.14 eV, which is 90% of their mean size, though those over 0.2 eV had the right sign in 93% of pairs. The only three in oxides (Ga₂O₃ and ZnO) were all about 0.4 eV too shallow (34 to 71% of their depth). HSE06's gaps of GaN and AlN are 8% too narrow, and the other hybrids' 5 to 16% too wide. Oxides' gaps may be further off.", "relaxation_energies": "Missed. 20 were too large by 0.17 eV on average (53% of the measured mean), as an offset and not a factor, and the other hybrids' were larger still. In GaN about 0.07 eV of that comes from how the measured ones are defined. Changes within a host were good to 28%, and those over 0.1 eV had the right sign in 96% of pairs. Ten phonon energies were 37% too low, largely as they leave out the ions beyond the cell.", "light": "Missed. All 16 energies were too low, by 0.45 eV on average (17%; DD-r²SCAN's missed by 12% and HISS's by 11%) and by up to 1.3 in ZnO, though changes over 0.2 eV within a host all had the right sign. Ten widths in GaN were within 11% on average, but their order was unreliable.", "cross_sections": "Missed badly. 30 of 44 got a value. The 16 that release under three times their relaxation energy were off by a median factor of 10, and by up to 10⁵. The other 14 were off by a median factor of about 6,000, and by up to 10¹⁰ or more, nearly all too low, as were all 7 at attractive centres.", "barriers": "Missed. The cross-sections' own had a value for only 11, which missed by 0.02 eV on average, or as much as their size. Of the 16 classical barriers on the curves, 8 were under 0.1 eV, and the rest were 0.12 to 2.3 eV. So a high barrier or a small cross-section here doesn't show that the real capture is slow."}, "known_error": "A random sample, of 69 levels of 25 defects, was repeated in HSE06 in a cell about twice as large, at one k-point. In gaps over 2 eV the levels moved by 0.3% of the gap on average, the relaxation energies by 1.5% of their mean and the barriers by 5% of theirs. In narrower gaps those were 1.3%, 7% and 27%, the last mostly in a few cases. Cross-sections typically moved under twofold, but at worst by over 10⁵ (in Ge). By the later, fuller set of those repeats, about one in nine distances between the minima, and one in seven Huang–Rhys factors, moved by 10% or more. Searching 26 crossings in all coordinates changed their barriers by about 20% of their mean, and lowered 5 by over 0.1 eV. In a small cell, VASP's HSE06 repeated 172 sums of the two relaxation energies to 0.3% of their mean in the wider gaps, and to 0.5% in the narrower. In one more it ended in another electronic state, and was 55% higher. A barrier that rests on an extended curve is rough. Searching 61 defects again, with three times the random moves, found a lower state at 7 of their 183 stable charges (4%).", "definitions": "Q is the mass-weighted distance along the straight line from the higher charge's minimum (x = 0) to the lower's (x = 1). A charge's relaxation energy is its energy at the other's structure above its own minimum. Its phonon energy is from the cell's curvature along Q about that minimum, and its Huang–Rhys factor counts the phonons in its relaxation. A barrier on the curves is the least classical energy at which the two states meet, with the carrier at its band's edge. Tunnelling or a crossing off the line can make a real activation energy far lower, and a repulsive centre's field adds to it. Marcus's is (released − λ)²/4λ, for the mean relaxation energy λ, where the two are within twofold. A capture is inverted if it releases more than the final charge's relaxation energy. Light's energies are vertical ones, between the level and that band's edge. They're given where they lie in the gap and both charges keep the carrier on the defect, and don't show that it glows. A width is at half height, for a Gaussian. It takes one vibration along the line for all those in the cell, and so is narrower than they would give wherever soft and stiff ones both take part. A cross-section is for direct capture by many phonons alone, into one final structure, and is the coefficient over √(3kT/m), with the density-of-states mass. It leaves out capture through excited or hydrogen-like states, other vibrations, Auger capture and light, so a real one can be far larger. The carrier is taken to be in its band, though many oxides trap holes by themselves. A host's atom between the sites, with an empty site beside it, has sometimes just swung aside by about 1 Å, with its bonds whole. A small v is a vacancy.", "notes_with_values_in_HSE06_unless_they_name_another_method": ["Some of these results are doubtful; see the notes after them."], "band_gap_eV": {"HSE06": 5.77, "DD-r²SCAN": 6.95, "HISS": 6.62, "r²SCAN": 4.99}, "level_above_valence_band_eV": {"HSE06": 0.82, "DD-r²SCAN": 1.39, "HISS": 1.26, "r²SCAN": 0.38}, "distance_between_the_minima_u½Å": {"HSE06": 1.1, "DD-r²SCAN": 1.16, "HISS": 1.17, "r²SCAN": 0.88}, "longest_move_of_an_atom_Å": {"HSE06": 0.11, "DD-r²SCAN": 0.13, "HISS": 0.13, "r²SCAN": 0.08}, "part_of_each_relaxation_energy_from_ions_beyond_the_cell_eV": 0.21, "states": [{"charge": 0, "net_spin_μB": 1, "structure_in_HSE06": "One B lies on a 4-fold site of Si, with 4 N at 1.55 to 1.66 Å. One C lies on a 4-fold site of Si, with 4 N at 1.51 to 1.56 Å. Those two atoms are 2.72 Å apart.", "relaxation_is_a_rough_one_from_an_extended_curve_in": "HSE06 and r²SCAN", "relaxation_energy_eV": {"HSE06": 0.67, "DD-r²SCAN": 0.83, "HISS": 0.91, "r²SCAN": 0.41}, "phonon_energy_meV": {"HSE06": 59, "DD-r²SCAN": 63, "HISS": 66, "r²SCAN": 46}, "Huang_Rhys_factor": {"HSE06": 9.5, "DD-r²SCAN": 11.0, "HISS": 12.0, "r²SCAN": 6.0}}, {"charge": -1, "net_spin_μB": 0, "structure_in_HSE06": "One B lies on a 4-fold site of Si, with 4 N at 1.57 to 1.70 Å. One C lies on a 4-fold site of Si, with 4 N at 1.51 to 1.57 Å. Those two atoms are 2.75 Å apart.", "relaxation_energy_eV": {"HSE06": 0.89, "DD-r²SCAN": 1.03, "HISS": 1.08, "r²SCAN": 0.64}, "phonon_energy_meV": {"HSE06": 71, "DD-r²SCAN": 75, "HISS": 77, "r²SCAN": 70}, "Huang_Rhys_factor": {"HSE06": 11.0, "DD-r²SCAN": 13.0, "HISS": 13.0, "r²SCAN": 7.7}}], "electron_capture": {"reaction": "B_Si–C_Si(0) + e⁻ → B_Si–C_Si(-1)", "centre": "neutral", "energy_released_eV": {"HSE06": 4.95, "DD-r²SCAN": 5.56, "HISS": 5.37, "r²SCAN": 4.6}, "barrier_on_the_curves_eV": {"HSE06": "over 2.5", "DD-r²SCAN": "over 2.5", "HISS": "over 2.5", "r²SCAN": "over 2.5"}, "Marcus's_barrier_eV": {"HSE06": "over 2.5", "DD-r²SCAN": "over 2.5", "HISS": "over 2.5", "r²SCAN": "over 2.5"}, "emitted_light_eV": {"HSE06": 4.06, "DD-r²SCAN": 4.53, "HISS": 4.29, "r²SCAN": 3.97}, "its_width_at_0_K_eV": {"HSE06": 0.66, "DD-r²SCAN": 0.7, "HISS": 0.71, "r²SCAN": 0.62}, "absorbed_light_that_frees_the_carrier_eV": {"DD-r²SCAN": 6.39, "HISS": 6.28}, "doubts_on_the_cross_section": "In HSE06 the capture releases over three times its relaxation energy, where one vibration gives far too little, and other routes usually take over.", "direct_multiphonon_cross_section_at_300_K_cm²": {"HSE06": "under 1e-24", "DD-r²SCAN": "under 1e-24", "HISS": "under 1e-24", "r²SCAN": "under 1e-24"}, "in_HSE06": {"coupling_eV_per_u½Å": 0.012, "coupling_taken_at": "B_Si–C_Si(0)", "Sommerfeld_factor_at_300_K": 1.0}}, "hole_capture": {"reaction": "B_Si–C_Si(-1) + h⁺ → B_Si–C_Si(0)", "centre": "attractive", "energy_released_eV": {"HSE06": 0.82, "DD-r²SCAN": 1.39, "HISS": 1.26, "r²SCAN": 0.38}, "barrier_rests_on_an_extended_curve_in": "HSE06, DD-r²SCAN, HISS and r²SCAN", "barrier_on_the_curves_eV": {"HSE06": 0.01, "HISS": 0.04, "r²SCAN": 0.0}, "Marcus's_barrier_eV": {"HSE06": 0.0, "DD-r²SCAN": 0.06, "HISS": 0.02, "r²SCAN": 0.01}, "emitted_light_eV": {"DD-r²SCAN": 0.56, "HISS": 0.34}, "absorbed_light_that_frees_the_carrier_eV": {"HSE06": 1.71, "DD-r²SCAN": 2.42, "HISS": 2.34, "r²SCAN": 1.02}, "doubts_on_the_cross_section": "A value over 4.2e-14 cm² passes what s-wave scattering allows at 300 K, so it only shows that the capture is very fast.", "direct_multiphonon_cross_section_at_300_K_cm²": {"HSE06": 2.8e-13, "DD-r²SCAN": 4.5e-14, "HISS": 1.7e-13, "r²SCAN": 2.5e-13}, "its_range_among_the_hybrids_in_decades": 0.8, "in_HSE06": {"coupling_eV_per_u½Å": 0.074, "coupling_taken_at": "B_Si–C_Si(0)", "Sommerfeld_factor_at_300_K": 21.0, "coefficient_at_300_K_cm³_per_s": 3.3e-06, "cross_section_cm²": {"150 K": 5.7e-13, "450 K": 1.9e-13}, "its_activation_energy_near_300_K_eV": -0.03}}, "agreement_between_methods": {"the_level_lies": {"in the gap's lower half": "HSE06, DD-r²SCAN, HISS and r²SCAN"}, "the_lower_barrier_on_the_curves_is": {"the hole's": "HSE06, DD-r²SCAN, HISS and r²SCAN"}, "the_electron's_capture_is": {"inverted": "HSE06, DD-r²SCAN, HISS and r²SCAN"}, "the_hole's_capture_is": {"inverted": "HSE06, DD-r²SCAN and HISS", "not inverted": "r²SCAN"}, "range_of_λ_among_the_hybrids_as_percent_of_its_mean": 24}, "atoms_in_HSE06": {"orbital_that_takes_the_carrier": "By Löwdin's projections at x = 0.5 and one k-point, which can make like atoms differ, it has 52% on N7 (mostly p), 14% on N3 (mostly p) and 6% on N8 (mostly p), and 4% on the half of the atoms that is furthest from the defect.", "bonds_and_near_distances_that_change_most_Å_from_0_to_-1": ["Si1–N7 1.807 → 1.712", "N7–B1 1.661 → 1.568", "Si2–N7 1.808 → 1.716", "N1–B1 1.646 → 1.698", "N6–B1 1.629 → 1.670", "N4–B1 1.552 → 1.581"], "columns": "atom | place at x = 0, in Å from the defect's middle | move to x = 1, in Å | moments at x = 0 and 1, in μB | Bader charges likewise", "nearest_atoms": ["B1 | -0.03 0.00 -1.36 | 0.09 -0.06 -0.01 | 0.01 0.00 | 2.24 2.24", "C1 | 0.03 0.00 1.36 | 0.03 0.00 0.02 | 0.00 0.00 | 1.19 1.19", "N1 | 0.00 0.80 0.08 | 0.03 -0.01 0.02 | 0.02 0.00 | -1.75 -1.75", "N2 | -1.18 -0.92 1.43 | 0.00 0.00 0.01 | 0.00 0.00 | -1.90 -1.91", "N3 | 1.28 -0.90 1.34 | 0.00 0.00 0.10 | 0.13 0.00 | -1.81 -1.89", "N4 | -1.25 -0.94 -1.45 | 0.02 -0.01 0.00 | 0.00 0.00 | -2.34 -2.34", "N5 | 0.04 0.85 2.67 | -0.01 0.01 0.03 | 0.01 0.00 | -1.87 -1.89", "N6 | 0.05 0.89 -2.72 | 0.01 0.00 -0.02 | 0.03 0.00 | -2.29 -2.30", "N7 | 1.34 -0.94 -1.40 | 0.01 -0.01 -0.04 | 0.59 0.00 | -1.78 -2.34", "Si1 | 1.19 -2.74 -1.46 | 0.00 0.09 0.00 | 0.03 0.00 | 3.17 3.18", "Si2 | 3.03 -0.29 -1.44 | -0.08 -0.04 -0.01 | 0.03 0.00 | 3.18 3.18", "N8 | 1.45 -1.03 -4.26 | 0.00 0.00 -0.09 | 0.06 0.00 | -2.35 -2.40"]}, "curves_in_HSE06": {"columns": "x | Q in u½Å | the cell's energy in eV above its own minimum, of B_Si–C_Si(0) | of B_Si–C_Si(-1). Brackets mark a point that the curve leaves out, as one charge's electrons are changing their state there or before it, and a dash one that wasn't obtained.", "points": ["-2.29 | -2.51 | 2.589 | 6.391", "-1.66 | -1.82 | 1.392 | 4.361", "-1.08 | -1.19 | 0.597 | 2.766", "-0.53 | -0.58 | 0.144 | 1.547", "0.00 | 0.00 | 0.000 | 0.683", "0.25 | 0.27 | 0.031 | 0.391", "0.50 | 0.55 | 0.122 | 0.177", "0.75 | 0.82 | 0.264 | 0.045", "1.00 | 1.10 | (0.422) | 0.000", "1.44 | 1.58 | (0.631) | 0.148", "1.89 | 2.07 | – | 0.613", "2.32 | 2.54 | – | 1.414", "2.77 | 3.03 | – | 2.617"]}, "host_crystal": {"primitive_cell_Å": ["0.0000 0.0000 -2.9061", "3.8027 -6.5865 0.0000", "-7.6055 0.0000 0.0000"], "supercell_matrix": [[0, 2, 1], [0, 1, -1], [-4, -1, 0]], "nearest_image_Å": 13.2, "means_over_directions_in_r²SCAN": {"optical_permittivity": 4.02, "static_permittivity": 7.75, "mean_longitudinal_optical_phonon_meV": 130}, "masses_of_one_band_and_valley_in_HSE06": {"electron": {"density_of_states": 0.71, "harmonic_mean": 0.47}, "hole": {"density_of_states": 1.0, "harmonic_mean": 0.96}}}, "notes_on_the_results": {"notes_with_values_in_HSE06_unless_they_name_another_method": ["This B_Si–C_Si(0) lies 0.59 eV above the lowest that was found at that charge, and so is metastable. The level between the two charges' lowest states is at 1.41 eV from the valence band's edge.", "In the search for starts this pair at -1 lay above its separated parts at every Fermi level, so there it isn't bound, and would last only while they can't move."]}, "run_times": ["HSE06 relaxation and search for lower electronic states in our DFT code, 4 runs (168 atoms): 18 to 30 s each on one H100.", "HSE06 in our DFT code: both charges' relaxations, the points of both curves, and the searches for lower electronic states (168 atoms): 119 s on one H100.", "HSE06 relaxation of the perfect supercell, and band edges in the primitive cell, in our DFT code (168 atoms): 27 s on one H200.", "HSE06 electron–phonon couplings with the band edges in our DFT code (168 atoms): 102 s on one H100.", "DD-r²SCAN in our DFT code: both charges' relaxations, the points of both curves, and the searches for lower electronic states (168 atoms): 155 s on one H100.", "DD-r²SCAN relaxation of the perfect supercell, and band edges in the primitive cell, in our DFT code (168 atoms): 17 s on one H200.", "HISS in our DFT code: both charges' relaxations, the points of both curves, and the searches for lower electronic states (168 atoms): 277 s on one H100.", "HISS relaxation of the perfect supercell, and band edges in the primitive cell, in our DFT code (168 atoms): 37 s on one H200.", "r²SCAN in our DFT code: both charges' relaxations, the points of both curves, and the searches for lower electronic states (168 atoms): 596 s on 32 vCPUs (AMD EPYC 9755).", "r²SCAN relaxation of the perfect supercell, and band edges in the primitive cell, in our DFT code (168 atoms): 12 s on 32 vCPUs (AMD EPYC)."]}